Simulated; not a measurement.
{"formula": "C18H12CuKN2O2", "space_group": "P-1", "property": "surface energy and band edges", "of": {"face": "(0 1 1)", "termination": "H (out of COH), with H (out of CH2) at 0.90 Å, C (out of CuC2NH) at 1.01 Å, CH (out of C4H) at 1.50 Å, C (out of CH2) at 1.82 Å, N at 2.78 Å, 2 H (out of CH2) at 2.95 Å, 3 C (out of C4H) at 3.25 Å, CuCNH (out of CuC2NH) at 3.66 Å, CH (out of CH2) at 3.80 Å, C at 4.05 Å, 2 C at 4.23 Å, CO (out of COH) at 4.66 Å and C2H at 4.89 Å beneath it as cut"}, "method": {"name": "r²SCAN+rVV10 on a slab, with HSE06 for the band edges that are marked so", "program": "dft", "known_error": "In our tests on ten faces, ionisation energies were on average 0.4 eV off in HSE06 and 0.8 in r²SCAN, and up to 1.1 and 1.7 too low (MgO), and seven faces' affinities 0.3 and 0.4 eV off on average, and up to 0.9 and 1.2; the surface energy is untested."}, "notes": ["Layers, chains or molecules can stay where the learned potential left them, with forces under the limit, so the outer atoms' moves are unsure.", "The cut isn't flat, but goes round some atoms.", "The cut breaks only long contacts, 4.5 K–C (3.32 Å) per nm², for the two new faces together.", "The slab is bare and stoichiometric. A learned potential (PET-OMat) chose its cut and starting positions, from which r²SCAN+rVV10 relaxed it, with its middle held. A reconstruction may have been missed.", "The remaining notes are on the crystal's structure and ground state.", "r²SCAN binds monovalent Cu in oxides too weakly against divalent Cu and the metal, by about 0.1 eV for each Cu atom in our test against measurement. So it makes Cu₂O unstable against CuO and Cu, though the real one is stable.", "r²SCAN+rVV10 puts Cu's and Ag's filled d levels too high, so such a compound's gap is typically 0.6 to 1.1 eV too narrow, and can close."], "structure": {"cell": {"a": 7.269, "b": 10.277, "c": 10.845, "alpha": 72.31, "beta": 71.39, "gamma": 80.5}, "sites": [["K", "2i", 0.2396, 0.0781, 0.4853], ["Cu", "2i", 0.3267, 0.8218, 0.3399], ["C", "2i", 0.0066, 0.4455, 0.7635], ["C", "2i", 0.0423, 0.309, 0.266], ["C", "2i", 0.08, 0.4433, 0.1878], ["C", "2i", 0.0841, 0.7184, 0.603], ["C", "2i", 0.1357, 0.4671, 0.6315], ["C", "2i", 0.1723, 0.603, 0.5508], ["C", "2i", 0.1848, 0.9974, 0.1186], ["C", "2i", 0.1839, 0.1114, 0.0081], ["C", "2i", 0.2372, 0.3593, 0.5756], ["C", "2i", 0.297, 0.7354, 0.8984], ["C", "2i", 0.3047, 0.8523, 0.789], ["C", "2i", 0.3172, 0.207, 0.9698], ["C", "2i", 0.36, 0.3895, 0.4463], ["C", "2i", 0.3831, 0.5264, 0.3721], ["C", "2i", 0.415, 0.7129, 0.9815], ["C", "2i", 0.4416, 0.0717, 0.1556], ["C", "2i", 0.4325, 0.9531, 0.7591], ["C", "2i", 0.4501, 0.1908, 0.0452], ["O", "2i", 0.1227, 0.8418, 0.5277], ["O", "2i", 0.4491, 0.0623, 0.6574], ["N", "2i", 0.2949, 0.6311, 0.4221], ["N", "2i", 0.3111, 0.9762, 0.1896], ["H", "2i", -0.0247, 0.342, 0.8238], ["H", "2i", 0.0819, 0.9201, 0.1507], ["H", "2i", 0.0763, 0.123, 0.9552], ["H", "2i", 0.1077, 0.2235, 0.224], ["H", "2i", 0.1798, 0.4583, 0.0867], ["H", "2i", 0.194, 0.6615, 0.9166], ["H", "2i", 0.21, 0.8643, 0.726], ["H", "2i", 0.2243, 0.2544, 0.6382], ["H", "2i", 0.3179, 0.2961, 0.8846], ["H", "2i", 0.4075, 0.6219, 0.0655], ["H", "2i", 0.4472, 0.3109, 0.4002], ["H", "2i", 0.4797, 0.5512, 0.2702]], "relaxed_in": "r²SCAN+rVV10", "starting_structure": "a measured one from the Crystallography Open Database", "slab": {"atoms": 216, "thickness_A": 24.4, "surface_cell": {"a": 7.27, "b": 12.47, "gamma": 98.1}}}, "values": {"surface_energy_J_per_m2": 0.15, "ionisation_energy_eV": 3.75, "electron_affinity_eV": 2.36, "ionisation_energy_hse06_eV": 4.29, "electron_affinity_hse06_eV": 2.0, "gap_at_face_eV": 1.4, "tensile_surface_stress_averaged_over_directions_N_per_m": 0.1, "outer_atoms_move_out_from_slab_middle_A": {"H": -0.26}}, "ground_state": {"method": "r²SCAN+rVV10", "program": "dft", "energy_above_hull_meV_per_atom": 196, "magnetic_order": "none"}, "notes_on_the_results": {"notes": ["The remaining notes are on the crystal's structure and ground state.", "Its volume ends 6% smaller than in the measured structure from which it began. The calculation leaves out thermal and zero-point expansion."]}, "run_times": {"this_property": ["The learned potential PET-OMat, first guess at the structure, which DFT may not use (72 atoms): 52 s on 4 vCPUs (AMD EPYC).", "The learned potential PET-OMat, screening and relaxations of candidate slabs, 6 runs: from 10 s (at most 128 atoms) to 18 min (at most 200 atoms, 9 faces) on 16 vCPUs (AMD EPYC), summing to 33 min.", "r²SCAN+rVV10 relaxation in a fixed cell, 6 runs (6 k-points, cell with vacuum): from 94 s (144 atoms, 8 steps) to 6.8 min (216 atoms, 13 steps) on 16 vCPUs, summing to 21 min.", "r²SCAN+rVV10 single point, 12 runs: from 11 s (72 atoms, 18 k-points) to 2.4 min (216 atoms, 6 k-points, cell with vacuum) on 16 vCPUs, summing to 12 min.", "r²SCAN+rVV10 single point with band energies, 5 runs: from 14 s (72 atoms, 12 k-points, bands at 1 k-point) to 3.9 min (216 atoms, 6 k-points, bands at 17 k-points, cell with vacuum) on 16 vCPUs, summing to 12 min.", "HSE06 single point with band energies (72 atoms, 12 k-points, bands at 1 k-point): 60 s on 32 vCPUs (Intel Xeon).", "HSE06 single point, 3 runs (144 atoms, cell with vacuum): from 63 s (2 k-points) to 5.5 min (4 k-points) on 16 vCPUs, summing to 10 min.", "Together these used 24 vCPU-hours.", "These runs were for 3 cuts of its faces together."]}}